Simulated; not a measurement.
{"formula": "CaIr3Ge7", "space_group": "R-3c", "property": "Mössbauer parameters", "of": {"nucleus": "193Ir"}, "method": {"name": "r²SCAN", "program": "dft", "known_error": "These runs use's own PAW data, which differ from the ground state's."}, "notes": ["Spin–orbit coupling is left out, which can move the gradients at and beside Ir. In our tests it moved some heavy elements' by next to nothing, and Bi's in Bi₂Se₃ by over half."], "structure": {"cell": {"a": 7.88, "c": 20.738}, "sites": [["Ca", "6b", 0, 0, 0], ["Ir", "18e", 0.3188, 0, 0.25], ["Ge", "6a", 0, 0, 0.25], ["Ge", "36f", 0.0146, 0.2087, 0.1361]], "relaxed_in": "r²SCAN", "starting_structure": "a calculated one from the Alexandria database"}, "values": {"sites": {"Ir": {"isomer_shift_mm_per_s": -0.23, "quadrupole_splitting_mm_per_s": 1.11, "Vzz_1e21_V_per_m2": 6.76, "asymmetry": 0.65, "Vzz_axis": "towards a neighbouring Ge"}}}, "ground_state": {"method": "r²SCAN", "program": "dft", "energy_above_hull_meV_per_atom": 0, "magnetic_order": "none"}, "notes_on_the_results": {"notes": ["The parameters are for atoms at rest. Velocities are for the γ ray of 73 keV. The splitting has the sign of eQVzz, for the ground level's tabulated quadrupole moment Q of +751 mb (Stone, IAEA, INDC(NDS)-0833, 2021).", "By Löwdin's projections in the DFT code, Ir's d orbitals hold 8.08 electrons, and dxy + dx²−y² − (dxz + dyz)/2 − dz² is +0.07, with z along the axis of Vzz. These counts move charge from anions to cations, so they compare only between sites with like neighbours, and to about 0.03 electron. A positive imbalance makes Vzz more positive, but uneven p orbitals, which aren't counted, often outweigh it.", "The isomer shift is against Ir metal, from the density at the nucleus by a straight line that is fitted to the measured shifts of 7 sites. So few sites make the known error itself unsure, and five of them are complex ions, which we calculated in salts of our own choice."]}, "run_times": {"this_property": ["r²SCAN single point with electric field gradients (22 atoms, 8×8×8 k-mesh): 1.9 min on 4 vCPUs (Intel Xeon).", "r²SCAN single point with electric field gradients on a coarser k-mesh as a check (22 atoms, 320 k-points): 3.0 min on 4 vCPUs (Intel Xeon).", "r²SCAN single point (22 atoms, 320 k-points): 30 s on 16 vCPUs (Intel Xeon).", "Together these used 27 vCPU-minutes."]}}